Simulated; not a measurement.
{"title": "On fluorinated bixbyite In₂O₃(111), with 3.4 F per nm², one In atom takes 1 en", "sort": "ligand addition", "process": "A model of a step in thermal atomic layer etching. Materials and reagents are varied systematically, so this pair needn't be a known or workable etch.", "surface": "fluorinated bixbyite In₂O₃(111), with 3.4 F per nm². The reacting atom is one of the top In atoms, chosen for its bonds to F. It starts with 3 O and 3 F as neighbours, of which no F is terminal.", "notation": "Each energy is that of its equation's right side less the left, so it's negative where energy is released. What isn't in square brackets is a gas. en is ethylenediamine.", "series": [{"series": "On fluorides and fluorinated surfaces, a metal atom takes 1 en", "what_changes": "the surface", "here": "fluorinated bixbyite In₂O₃(111), with 3.4 F per nm²"}, {"series": "On fluorinated bixbyite In₂O₃(111), with 3.4 F per nm², one In atom takes 1 of a neutral base", "what_changes": "the ligand", "here": "en"}], "method": {"slab": "The slab was cut from the bulk crystal, with 3 trilayers, of which the lowest is held. Some of the top layer's O were each exchanged for two F, at places that were sought with the learned potential PET-MAD and ranked in r²SCAN+rVV10. Its back has the same ending, which is held too. For this record DFT relaxed all but the 43 held atoms of the slab's 126 (In₄₈O₆₆F₁₂), in a periodic cell of 14.32 by 14.32 Å at 120° (1.78 nm²) that is 27.5 Å high.", "dft": "Plane-wave PAW DFT in our DFT code, with a cutoff of 570 eV (around which the plane waves fade out), a 2×2 mesh of k-points shifted from Γ by 0.5 and 0.5 of a step, Gaussian smearing of 0.02 eV and a dipole correction. Each gas is one molecule in a box, at the same cutoff. Structures were converged on r²SCAN+rVV10's own forces, to 0.03 eV/Å unless a doubt says otherwise, by our optimiser, in which a learned potential only chooses the next point. Each energy is then a single point with a search for lower electronic states, magnetic ones included. The values in HSE06-D3(BJ), rev-vdW-DF2, RPBE and ωB97M-V are such single points on r²SCAN+rVV10's structures, and not those methods' own minima or saddles. RPBE has no dispersion term, so can put a state that dispersion binds, as it does a large adsorbed molecule, far too high.", "search": "Each changed surface was searched with the potential PET-MAD-S 1.6, learned from r²SCAN without spin, with D3(BJ) added, in 144 to 576 relaxations from random starts, short hot dynamics, ligands placed anew and hops of anions. Only forms in which every ligand is whole and bonded to the reacting atom, and no other metal atom has moved by over 1.6 Å, were counted. Those counts include a deeper search, from new starts and with more moves of anions, for the surface without its In atom and 3 F. The vacancy was also searched without the limit on moves, which gained 0.1 eV at most. Molecules' shapes and spins were searched with the learned potential OrbMol-v2. DFT relaxed the lowest one or few of each, and its own lowest is given. A lower form may exist."}, "known_errors": ["This sort of step hasn't been checked against measurements on surfaces.", "A search with twice the effort and another seed led DFT to a form of one of the changed surfaces over 0.1 eV lower in 11 of 46 repeated cases (by up to 1.33 eV). Those repeats were made without any deeper search. On halides, slabs with 1.5 to 2.1 times the atoms changed 12 cases' energies by 0.076 eV on average (2.1% of their mean size), and by at most 0.22. VASP, on the same structures and where it found the same total moments, changed 26 cases' energies by 0.035 eV on average (1.3% of their mean size), and by at most 0.18. A finer k-mesh changed 24 cases' energies by 0.007 eV on average (0.2% of their mean size), and by at most 0.08.", "With two or more ligands on the atom, one search alone can miss a far lower form. ", "Molecules and crystals passed our check of the changes between like cases, against measured or tabulated enthalpies, which include the vibrations that these energies lack. r²SCAN+rVV10's mean errors, with their shares of the enthalpies' mean size, were 0.17 eV (5%) for 19 sublimations of halides, 0.10 eV (9%) for 13 gaseous dimers and adducts, 0.31 eV (33%) for 9 gas reactions that each exchange two to four F for Cl (half of it from InF₃ alone) and 0.33 eV (35%) for 4 reactions that form gaseous acetylacetonates. In the first two groups its values mostly lie above the enthalpies. On r²SCAN+rVV10's structures the four shares were 4, 8, 50 and 52% in HSE06-D3(BJ); 11, 10, 39 and 46% in rev-vdW-DF2; 43, 42, 41 and 53% in RPBE; 4, 5, 35 and 24% in ωB97M-V.", "Energies are electronic ones, extrapolated to no smearing, with no zero-point, thermal or entropy terms and no spin–orbit coupling. They hold for this slab and coverage, and the slab's size wasn't varied for this case.", "These are differences between minima. No barrier was calculated, nor any decomposition of the ligands, and each gas is the one written molecule, though some would condense or form larger ones."], "values": [{"quantity": "energy to take up the last ligand", "definition": "[the starting surface] + en → [the surface with 1 en on its In atom]", "eV": {"r²SCAN+rVV10": -1.65, "HSE06-D3(BJ)": -1.61, "rev-vdW-DF2": -1.35, "RPBE": -0.16, "ωB97M-V": -1.65}, "agreement": "The 4 methods with dispersion agree on the sign, and span 0.30 eV, or 18% of r²SCAN+rVV10's value. RPBE, without dispersion, has the same sign as r²SCAN+rVV10."}, {"quantity": "energy for the atom to leave with its ligands", "definition": "[the surface with 1 en on its In atom] → [the surface without its In atom and 3 F] + InF₃(en)", "eV": {"r²SCAN+rVV10": 6.0, "HSE06-D3(BJ)": 5.64, "rev-vdW-DF2": 4.86, "RPBE": 2.48, "ωB97M-V": 6.12}, "agreement": "The 4 methods with dispersion agree on the sign, and span 1.26 eV, or 21% of r²SCAN+rVV10's value. RPBE, without dispersion, has the same sign as r²SCAN+rVV10."}, {"quantity": "energy for the atom to leave as its plain halide", "definition": "[the starting surface] → [the surface without its In atom and 3 F] + InF₃", "eV": {"r²SCAN+rVV10": 6.65, "HSE06-D3(BJ)": 6.17, "rev-vdW-DF2": 5.54, "RPBE": 3.88, "ωB97M-V": 6.68}, "agreement": "The 4 methods with dispersion agree on the sign, and span 1.14 eV, or 17% of r²SCAN+rVV10's value. RPBE, without dispersion, has the same sign as r²SCAN+rVV10."}, {"quantity": "energy of the whole removal from this site", "definition": "[the starting surface] + en → [the surface without its In atom and 3 F] + InF₃(en)", "eV": {"r²SCAN+rVV10": 4.35, "HSE06-D3(BJ)": 4.03, "rev-vdW-DF2": 3.51, "RPBE": 2.32, "ωB97M-V": 4.47}, "agreement": "The 4 methods with dispersion agree on the sign, and span 0.96 eV, or 22% of r²SCAN+rVV10's value. RPBE, without dispersion, has the same sign as r²SCAN+rVV10."}], "states": {"about": "All of these are r²SCAN+rVV10's, unless a key names another method. An atom's number is its place in the cell, and a bonded neighbour is any atom within about 1.3 times the sum of the covalent radii. A slab's gap and edges are those of the whole thin slab at its k-points, surface states and underside included, so they aren't the material's own. Those points omit Γ, so they can overstate even the slab's gap, and serve only to compare states. Where a molecule has no bound empty level, its LUMO is a state of its box. The dipole is the whole cell's, and is positive where its positive end is on top. Numbers differ from state to state. Positions are those of the reacting atom, its ligands and their bonded neighbours, or of the atoms around a vacancy, with the vacuum along +z.", "each": [{"state": "the starting surface", "formula": "In₄₈O₆₆F₁₂", "bonded_neighbours_Å": {"In102": "O85 2.11, O86 2.11, O84 2.11, F122 2.22, F123 2.22, F121 2.22"}, "bonds_that_tie_it_to_the_surface_Å": {"In102": [2.11, 2.11, 2.11, 2.22, 2.22, 2.22]}, "bader_charges_e": {"In102": 2.03}, "gap_eV": {"r²SCAN+rVV10": 1.99, "HSE06-D3(BJ)": 2.96}, "band_edges_from_the_vacuum_eV": {"r²SCAN+rVV10": {"highest_filled": -7.25, "lowest_empty": -5.26}, "HSE06-D3(BJ)": {"highest_filled": -7.94, "lowest_empty": -4.98}}, "dipole_e_Å": 0.04, "positions_Å": "O84 15.99 0.97 12.30; O85 14.33 -1.93 12.30; O86 12.65 0.96 12.30; In102 14.32 0.00 13.16; F121 14.38 1.89 14.32; F122 12.66 -0.89 14.32; F123 15.92 -0.99 14.32"}, {"state": "the surface with 1 en on its In atom", "formula": "In₄₈C₂H₈N₂O₆₆F₁₂", "other_starts_relaxed_by_dft_lie_higher_by_eV": [0.0, 0.0, 0.0], "bonded_neighbours_Å": {"In102": "O85 2.12, O86 2.12, O84 2.14, F123 2.28, F121 2.34, F122 2.57, N127 2.33"}, "bonds_that_tie_it_to_the_surface_Å": {"In102": [2.12, 2.12, 2.14, 2.28, 2.34, 2.57]}, "ligands'_bonds_to_metal_atoms_Å": ["en: N127–In102 2.33, N130–In110 2.26"], "rise_from_its_starting_place_Å": 0.2, "bader_charges_e": {"In102": 1.97, "N127": -1.04, "N130": -1.13, "sum over the ligands": 0.32}, "gap_eV": {"r²SCAN+rVV10": 2.04, "HSE06-D3(BJ)": 3.0}, "band_edges_from_the_vacuum_eV": {"r²SCAN+rVV10": {"highest_filled": -6.26, "lowest_empty": -4.22}, "HSE06-D3(BJ)": {"highest_filled": -6.95, "lowest_empty": -3.95}}, "dipole_e_Å": 1.03, "positions_Å": "O84 15.95 1.02 12.31; O85 14.31 -1.86 12.42; O86 12.70 0.92 12.39; In102 14.37 0.04 13.36; In110 15.85 -3.05 13.44; F121 14.38 2.15 14.37; F122 12.31 -1.11 14.38; F123 16.29 -0.81 14.26; N127 14.29 -0.08 15.69; C128 14.30 -1.31 16.54; C129 15.66 -2.00 16.66; N130 15.84 -3.11 15.70; H131 13.43 0.42 15.90; H132 15.04 0.53 15.98; H133 13.98 -1.03 17.54; H134 13.56 -2.00 16.14; H135 15.73 -2.41 17.68; H136 16.47 -1.29 16.53; H137 16.70 -3.64 15.87; H138 15.07 -3.77 15.80"}, {"state": "en", "formula": "C₂H₈N₂", "other_starts_relaxed_by_dft_lie_higher_by_eV": [0.15], "bader_charges_e": {"N4": -1.04}}, {"state": "the surface without its In atom and 3 F", "formula": "In₄₇O₆₆F₉", "other_starts_relaxed_by_dft_lie_higher_by_eV": [0.38, 0.4, 0.47], "bonded_neighbours_Å": {"O86": "In110 2.06, In61 2.08, In100 2.13", "O85": "In109 2.06, In59 2.08, In101 2.13", "O84": "In108 2.06, In60 2.08, In99 2.13", "F120": "In110 2.12, In101 2.21", "F121": "In109 2.12, In99 2.21", "In110": "O86 2.06, O92 2.15, O89 2.15, O117 2.16, F120 2.12", "In109": "O85 2.06, O91 2.15, O88 2.15, O119 2.16, F121 2.12", "In108": "O84 2.06, O90 2.15, O87 2.15, O118 2.16, F122 2.12"}, "gap_eV": {"r²SCAN+rVV10": 1.71, "HSE06-D3(BJ)": 2.71}, "dipole_e_Å": 0.43, "positions_Å": "O84 16.06 0.93 12.23; O85 14.26 -1.97 12.23; O86 12.65 1.04 12.23; In108 16.14 2.71 13.27; In109 15.75 -2.93 13.27; In110 11.07 0.22 13.27; F120 12.13 -1.15 14.48; F121 16.41 -1.32 14.48"}, {"state": "InF₃(en)", "formula": "InC₂H₈N₂F₃", "other_starts_relaxed_by_dft_lie_higher_by_eV": [0.14], "bonded_neighbours_Å": {"In1": "F4 1.97, F2 1.98, F3 1.99, N8 2.34, N5 2.35"}, "bader_charges_e": {"In1": 2.02, "F2": -0.76, "F3": -0.77, "F4": -0.76, "N5": -1.1, "N8": -1.09}, "homo_lumo_gap_eV": {"r²SCAN+rVV10": 6.07, "HSE06-D3(BJ)": 6.96}, "positions_Å": "In1 7.80 8.84 7.47; F2 6.94 10.01 8.80; F3 8.99 9.64 6.09; F4 6.38 7.67 6.73; N5 9.63 9.11 8.91; C6 10.44 7.89 9.05; C7 10.44 7.14 7.72; N8 9.05 6.86 7.32; H9 9.30 9.48 9.79; H10 10.15 9.84 8.43; H11 11.46 8.09 9.36; H12 9.97 7.27 9.82; H13 10.87 7.77 6.94; H14 11.04 6.23 7.81; H15 8.64 6.09 7.84; H16 8.97 6.64 6.34"}, {"state": "InF₃", "formula": "InF₃", "bonded_neighbours_Å": {"In1": "F4 1.92, F3 1.92, F2 1.92"}, "bader_charges_e": {"In1": 2.05, "F4": -0.68}}]}, "run_times": ["r²SCAN+rVV10 relaxation in our DFT code, with the learned potential PET-MAD choosing the steps, 13 runs (122 to 138 atoms): 87 to 943 s each on 16 vCPUs (AMD EPYC, Intel Xeon).", "r²SCAN+rVV10 single point in our DFT code, with a search for lower electronic states, 13 runs (122 to 138 atoms): 194 to 605 s each on 16 vCPUs (AMD EPYC, Intel Xeon).", "search for low forms with the learned potential PET-MAD and D3(BJ), 5 runs (122 to 138 atoms): 2,041 to 3,901 s each on 16 vCPUs (AMD EPYC, Intel Xeon).", "search for low forms with the learned potential PET-MAD and D3(BJ) (126 atoms): 1,986 s on 32 vCPUs (AMD EPYC).", "rev-vdW-DF2 single point in our DFT code, with a search for lower electronic states, 4 runs (122 to 138 atoms): 163 to 211 s each on 16 vCPUs (AMD EPYC).", "RPBE single point in our DFT code, with a search for lower electronic states, 4 runs (122 to 138 atoms): 143 to 519 s each on 16 vCPUs (AMD EPYC, Intel Xeon).", "HSE06-D3(BJ) single point in our DFT code, with a search for lower electronic states, 2 runs (122 to 126 atoms): 30 to 31 s each on one H200.", "ωB97M-V single point in our DFT code, with a search for lower electronic states, 2 runs (122 to 126 atoms): 99 to 112 s each on one H200.", "HSE06-D3(BJ) single point in our DFT code, with a search for lower electronic states, 2 runs (122 to 138 atoms): 34 to 41 s each on one H100.", "ωB97M-V single point in our DFT code, with a search for lower electronic states, 2 runs (122 to 138 atoms): 114 to 138 s each on one H100.", "search for a molecule's low forms with the learned potential OrbMol-v2, 3 runs (4 to 16 atoms): 20 to 56 s each on 8 vCPUs (AMD EPYC).", "r²SCAN+rVV10 relaxation of a molecule in our DFT code, with the learned potential OrbMol-v2 choosing the steps, 5 runs (4 to 16 atoms): 18 to 54 s each on 16 vCPUs (AMD EPYC, Intel Xeon).", "r²SCAN+rVV10 single point of a molecule in our DFT code, with a search for lower electronic states, 4 runs (4 to 16 atoms): 34 to 83 s each on 8 vCPUs (AMD EPYC, AMD EPYC 9755).", "rev-vdW-DF2 single point of a molecule in our DFT code, with a search for lower electronic states, 3 runs (4 to 16 atoms): 21 to 42 s each on 8 vCPUs (AMD EPYC, Intel Xeon).", "RPBE single point of a molecule in our DFT code, with a search for lower electronic states, 3 runs (4 to 16 atoms): 11 to 28 s each on 8 vCPUs (AMD EPYC, AMD EPYC 9755).", "HSE06-D3(BJ) single point of a molecule in our DFT code, with a search for lower electronic states, 2 runs (4 to 12 atoms): 23 to 32 s each on 8 vCPUs (AMD EPYC).", "ωB97M-V single point of a molecule in our DFT code, with a search for lower electronic states, 2 runs (4 to 12 atoms): 58 to 86 s each on 8 vCPUs (AMD EPYC).", "r²SCAN+rVV10 single point of a molecule in our DFT code, with a search for lower electronic states (16 atoms): 70 s on 16 vCPUs (AMD EPYC 9755).", "HSE06-D3(BJ) single point of a molecule in our DFT code, with a search for lower electronic states (16 atoms): 11 s on one H100.", "ωB97M-V single point of a molecule in our DFT code, with a search for lower electronic states (16 atoms): 18 s on one H100."]}